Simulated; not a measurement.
{"formula": "CsTmS2", "space_group": "R-3m", "property": "relaxed structure and formation energy", "method": {"name": "r²SCAN+rVV10", "program": "our DFT code", "known_error": "On compounds with a large volume per atom in our tests, it missed measured formation enthalpies by 0.06 eV per atom and volumes by 1.7% on average. Its competing phases and elements may have used one too. Put on one zero, their energies agreed within 0.13 meV per atom in nine of ten, but about one magnetic run in fifty ended in another state."}, "notes": ["A learned potential took the relaxation's first steps, and DFT finished it. No distortion of lower symmetry was looked for, except any that an order of spins or orbitals brings, so the crystal may be unstable against one.", "The hull is built from a list of measured and predicted phases of these elements, in the same method. Most of those were relaxed by a learned potential and then loosely by DFT, which in a few left the potential's cell as it was.", "Tm is calculated as trivalent, with its 4f electrons held in the core, so their moment and levels are left out. Its PAW file is pslibrary's, regenerated with an added f projector that was set by agreement with VASP.", "The gap in r²SCAN+rVV10 is usually too narrow, but the 4f levels that are left out, above all Pr's and Tb's, can really lie inside a wide gap, and make the real one narrower still."], "structure": {"cell": {"a": 3.995, "c": 23.999}, "sites": [["Cs", "3a", 0, 0, 0], ["Tm", "3b", 0, 0, 0.5], ["S", "6c", 0, 0, 0.2269]], "relaxed_in": "r²SCAN+rVV10", "before_relaxation": {"source": "a calculated one from the Materials Project", "space_group": "R-3m", "cell": {"a": 4.021, "c": 24.164}, "sites": [["Cs", "3a", 0, 0, 0], ["Tm", "3b", 0, 0, 0.5], ["S", "6c", 0, 0, 0.2263]]}}, "values": {"formation_energy_eV_per_atom": -2.17, "energy_above_hull_meV_per_atom": 0, "band_gap_eV": 2.41, "gap_is_direct": false, "least_direct_gap_eV": 3.06, "density_g_per_cm3": 5.49, "volume_Å3_per_atom": 27.65, "magnetic_order_without_4f_moments": "none", "dimensions_of_bonding": 3, "is_polar": false, "nearest_neighbours_Å": {"Tm–S": 2.72, "Cs–S": 3.44}, "neighbours": {"Cs": "6 S at 3.44 Å", "Tm": "6 S at 2.72 Å [TmS₆ octahedron, angles 86 to 94°]", "S": "3 Tm at 2.72 Å and 3 Cs at 3.44 Å"}, "shortest_distances_of_other_pairs_Å": {"Cs–Cs": 4.0, "Tm–Tm": 4.0}, "lowest_mixture_of_other_formulas": [{"formula": "CsTm3S5", "space_group": "Pnma", "share_of_atoms": 0.562, "formation_energy_eV_per_atom": -2.338, "structure_is_by_analogy": true}, {"formula": "Cs3TmS3", "space_group": "C2/m", "share_of_atoms": 0.438, "formation_energy_eV_per_atom": -1.737, "structure_is_from": "OQMD"}], "energy_above_that_mixture_meV_per_atom": -95}, "notes_on_the_results": {"notes": ["The formation energy is relative to bcc Cs, hcp Tm (with weak ferromagnetic 5d moments in r²SCAN+rVV10; another order or stacking of that metal may lie slightly lower) and orthorhombic S₈.", "Another structure of this formula, one from the Materials Project in space group P6_3/mmc, lies 2 meV per atom below the crystal, which counts as a tie, and has nearly the same volume.", "The relaxed crystal is itself among the listed phases, one from the Materials Project, and the Materials Project or the COD lists a sample in its space group.", "Formation energies here have false steps from one lanthanide to the next. The energy above the hull mostly cancels these steps. These calculations overstate the lanthanides' contraction. In our r²SCAN tests against measured cells, insulators' volumes were typically 2% too large with Pr or Nd and 1 to 2% too small with Dy to Tm, against 0.5% too large with Y, La or Lu.", "No moments survive from a start with parallel spins.", "The band gap is indirect, from Γ to the zone-boundary point k = (0, 0.5, 1). The least direct gap lies at the zone-boundary point k = (0, 0.5, 1). Here k is in the reciprocal axes of the conventional cell."]}, "run_times": {"relaxation_and_ground_state": ["Our DFT code, r²SCAN+rVV10 single point, 2 runs (4 atoms): 7 s (100 k-points, spin-polarised) and 7 s (392 k-points) on 4 vCPUs (AMD EPYC).", "Our DFT code, r²SCAN+rVV10 relaxation (4 atoms, 100 k-points, 5 steps): 8 s on 4 vCPUs (AMD EPYC).", "Our DFT code, r²SCAN+rVV10 single point with band energies, 2 runs (4 atoms, 100 k-points): 6 s (bands at 60 k-points) and 6 s (bands at 13 k-points) on 4 vCPUs (AMD EPYC).", "Together these used 2.3 vCPU-minutes."]}}